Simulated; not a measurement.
{"formula": "K2Sc2ZrTe6", "space_group": "C2/m", "property": "refractive index and optical absorption", "method": {"name": "r²SCAN with spin–orbit coupling, by independent particles, with the shift that would give HSE06's gap without the coupling, and without excitons, local fields or phonons", "program": "dft", "known_error": "In our tests it missed 15 measured gaps of compounds of Tl, Pb or Bi by 0.4 eV on average, mostly too low, and eight refractive indices were 4% too high."}, "notes": ["Each transition is smeared by 0.1 eV, which limits how well an onset is placed.", "The onsets share the error of HSE06's gap. In our tests on 150 semiconductors to which it gave 1 to 4 eV, HSE06 missed the measured gap by 0.3 eV on average, and was up to about 1 eV too narrow in ionic ones.", "The remaining notes are on the crystal's structure and ground state.", "Without spin–orbit coupling, a narrow gap in r²SCAN+rVV10 of a compound of Sb, Te, Hg or Tl can be too wide as well as too narrow.", "With spin–orbit coupling a gap in r²SCAN+rVV10 is usually too narrow, so it needn't be nearer the real one than the gap without."], "structure": {"cell": {"a": 7.228, "b": 12.514, "c": 8.622, "beta": 106.34}, "sites": [["K", "4g", 0, 0.1664, 0], ["Sc", "4h", 0, 0.3318, 0.5], ["Zr", "2c", 0, 0, 0.5], ["Te", "4i", 0.2677, 0, 0.2996], ["Te", "8j", 0.2357, 0.1642, 0.702]], "relaxed_in": "r²SCAN+rVV10", "starting_structure": "a calculated one from the Alexandria database"}, "values": {"refractive_index_at_long_wavelengths": 2.92, "electronic_permittivity": 8.51, "refractive_index_at_589_nm": 3.32, "refractive_index_at_589_nm_by_polarisation": {"perpendicular to the ab plane": 2.96, "along b": 3.53, "along a": 3.54}, "birefringence_at_long_wavelengths": 0.558, "birefringence_at_589_nm": 0.589, "abbe_number": null, "onset_of_direct_absorption_at_1_per_μm_eV": 1.2, "onset_above_band_gap_eV": 0.5, "onset_of_direct_absorption_at_10_per_μm_eV": 1.8, "direct_absorption_at_589_nm_per_μm": 24, "efficiency_of_an_ideal_solar_cell_0.5_μm_thick_by_direct_absorption_percent": 14.7}, "ground_state": {"method": "r²SCAN+rVV10", "program": "dft", "energy_above_hull_meV_per_atom": 10, "magnetic_order": "none"}, "notes_on_the_results": {"notes": ["Every transition is moved up by 0.39 eV, which without the coupling would make the least direct gap 1.52 eV, as in HSE06. The coupling narrows r²SCAN's least direct gap by 0.32 eV, to 0.80 eV, which the shift makes 1.20 eV. It narrows r²SCAN's band gap by 0.30 eV, and the same change turns the 1.00 eV in HSE06 into 0.69 eV.", "Some polarisation reaches 1 per μm at 1.20 eV, and at 1.78 eV all of them do, a spread of 0.58 eV. The first polarisation lies along a and the last perpendicular to the ab plane, 90° apart.", "Up to 8 eV, the mean ε₂, smoothed by 0.1 eV, has peaks of 8.5 at 2.4 eV, 8.3 at 4.2 eV and 6.6 at 7.4 eV.", "Light of 589 nm lies above the direct gap, so the index there is the real part of a complex one, which we haven't tested and which can change fast with the wavelength. The mean index doesn't rise from 656 nm to 486, where it is 3.57 and 2.59, so it has no Abbe number.", "Sunlight (AM1.5G) offers 60.8 mA/cm² above the band gap of 0.69 eV, of which a film 500 nm thick on a mirror, with no reflection at its front, absorbs 39.2 by direct transitions. With only the radiative loss of a perfect absorber with that gap, a film's efficiency would be 14.7%. With so indirect a gap a real film also absorbs with a phonon's help, as silicon does, and could be far more efficient.", "Without the coupling, by the same functional and shift, absorption would reach 1 per μm at 1.52 eV, which is 0.52 eV above its band gap of 1.00 eV; the spread between polarisations would be 0.59 eV; at 589 nm the absorption would be 17 per μm and the index 3.39; a film's efficiency would be 18.0%."]}, "run_times": {"this_property": ["r²SCAN single point, 2 runs (11 atoms): 18 s (24 k-points) and 42 s (100 k-points) on 4 vCPUs (Intel Xeon).", "r²SCAN single point with band energies, 2 runs (11 atoms, 63 k-points): 7 s (bands at 42 k-points) and 11 s (bands at 136 k-points) on 16 vCPUs (AMD EPYC).", "HSE06 single point with band energies (11 atoms, 45 k-points, bands at 7 k-points): 48 s on 16 vCPUs (Intel Xeon).", "r²SCAN+SOC single point with band energies (11 atoms, 45 k-points, with a search for the band edges over many further k-points): 19 s on 16 vCPUs (AMD EPYC).", "r²SCAN+SOC single point with independent-particle optics (11 atoms, 100 k-points, 800-point k-mesh for the optics, 308 bands): 5.6 min on 16 vCPUs (AMD EPYC).", "r²SCAN single point with independent-particle optics (11 atoms, 100 k-points, 800-point k-mesh for the optics, 154 bands): 36 s on 16 vCPUs (AMD EPYC).", "r²SCAN single point with independent-particle optics (11 atoms, 100 k-points, 154 bands, k·p interpolation between the k-points): 3.7 min on 4 vCPUs (Intel Xeon).", "Together these used 2.3 vCPU-hours."]}}